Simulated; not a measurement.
{"formula": "La4SnBiN", "space_group": "Cmcm", "property": "magnetic ground state among collinear orders", "method": {"name": "r²SCAN+rVV10", "program": "dft", "known_error": "On metals with no moment on V to Ni or in an f shell in our tests, it told rightly whether a magnet has a net moment or is an antiferromagnet in 4 of 7, gave moments to 7 of 18 that have no magnetic order, and made weak magnets' moments several times too large. Its competing phases and elements may have used any of our builds. Put on one zero, their energies agreed within 0.13 meV per atom in nine of ten, but about one magnetic run in fifty ended in another state."}, "notes": ["The moments are spins alone, and a site's is that within a sphere whose radius is about 0.4 of its atom's shortest bond.", "A label such as La1 counts that element's sites, in the structure's order.", "The values with spin–orbit coupling rest on a further run, with no atom moved and the spins started along c. All the others leave it out.", "The polarisation is averaged over about 0.1 eV.", "r²SCAN+rVV10 can give a metal moments that are too large, or that the real one lacks, and can choose the wrong order."], "caution": "Some of these results are doubtful; see the notes after them.", "values": {"magnetic_order": "ferromagnetic", "kind_of_order_is_decided_in_this_method": true, "net_moment_μB_per_formula_unit": 1.32, "magnetisation_T": 0.073, "site_moments_μB": {"La1": 0.24, "La2": 0.03, "La3": 0.07, "Sn": -0.04}, "spin_polarisation_at_fermi_level_percent": 30, "with_spin_orbit": {"sizes_of_spin_moments_μB": {"La": {"from": 0.03, "to": 0.24}}, "net_spin_moment_μB_per_formula_unit": 1.28}, "without_it_on_the_same_k_points": {"sizes_of_spin_moments_μB": {"La": {"from": 0.03, "to": 0.24}}, "net_spin_moment_μB_per_formula_unit": 1.28}, "list_of_orders": [{"order": "parallel spins", "energy_meV_per_magnetic_atom": 0}, {"order": "spins opposed in all of the La1–La1 pairs at 6.90 Å", "energy_meV_per_magnetic_atom": 32}, {"order": "no moments", "energy_meV_per_magnetic_atom": 70}]}, "structure": {"cell": {"a": 6.897, "b": 17.839, "c": 6.869}, "sites": [["La", "4c", 0, 0.0709, 0.25], ["La", "4c", 0, 0.4145, 0.25], ["La", "8d", 0.25, 0.25, 0], ["Sn", "4c", 0, 0.8884, 0.25], ["Bi", "4c", 0, 0.6087, 0.25], ["N", "4c", 0, 0.2798, 0.25]], "relaxed_in": "r²SCAN+rVV10", "starting_structure": "a calculated one from the Alexandria database"}, "ground_state": {"method": "r²SCAN+rVV10", "program": "dft", "energy_above_hull_meV_per_atom": 63}, "notes_on_the_results": {"notes": ["By their coarse meshes of k-points, the list's energies can be several meV off.", "This is the lowest state found from ten collinear starts. The list's distances and energies, per magnetic atom, are from rougher runs with fewer k-points, on the structure relaxed from parallel spins. With the two compared states relaxed and with the full k-points, the best other state lies 25 meV per magnetic atom higher. Most of the moment lies outside the spheres of the atoms that count as magnetic, so these energies aren't couplings between those atoms' spins. The atoms that count as magnetic here are 1/4 of the La."]}}